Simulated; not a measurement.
{"formula": "Al2Si4O11", "space_group": "P-1", "property": "point defect", "of": {"defect": "Co on Al's site"}, "method": {"name": "r²SCAN+rVV10 supercell at one k-point, searched from several starting structures in PBEsol, corrected for its size, and set against HSE06's band edges", "program": "VASP 6.6.1, with our DFT code for the band edges and the permittivity, and pydefect 0.10.1 for the correction", "known_error": "Twenty-nine levels of Ti to Cu, nearly all in tetrahedral semiconductors, were 0.2 eV from measured ones on average, but both in gaps of over 3.5 eV were 0.8 too high; formation energies were 0.5 eV off for Schottky and Frenkel pairs, nearly all in halides, and a like calculation of neutral oxygen vacancies was 0.8 eV off."}, "notes": ["Charges from +2 to −4 were calculated, in a supercell of 68 atoms whose images lie 10.4 Å apart. There, at one mean-value k-point, away from Γ, VASP relaxed 39 defect structures with PBEsol, and then, with r²SCAN+rVV10, the best at each charge that the defect held. A relaxation stops, often at its first step in the second functional, once it is predicted to gain under 4 meV more in the first or 8 meV in the second, and that gain is counted. One that runs out of steps may have up to 50 meV left. The size correction (after Kumagai and Oba) uses a static permittivity of 4.1 to 5.8 by axis.", "An electron that might trap itself beside it wasn't sought. Only the nearest neighbours are listed, so longer bonds may be left out.", "The remaining notes are on the crystal's structure and ground state.", "The gap in r²SCAN+rVV10 is typically 20 to 30% too narrow, by our tests."], "caution": "Some of these results are doubtful; see the notes after them.", "structure": {"cell": {"a": 5.182, "b": 5.189, "c": 9.364, "alpha": 85.86, "beta": 79.27, "gamma": 61.36}, "sites": [["Al", "2i", 0.1879, 0.1873, -0.0002], ["Si", "2i", 0.2324, 0.5103, 0.7021], ["Si", "2i", 0.4129, 0.137, 0.2993], ["O", "1a", 0, 0, 0], ["O", "2i", 0.0613, 0.2812, 0.3687], ["O", "2i", 0.1163, 0.4895, 0.8749], ["O", "2i", 0.3998, 0.1813, 0.6319], ["O", "2i", 0.461, 0.6432, 0.6755], ["O", "2i", 0.449, 0.0757, 0.1259]], "relaxed_in": "r²SCAN+rVV10", "starting_structure": "a measured one from the Crystallography Open Database"}, "values": {"stable_charges": null, "transition_levels": null, "formation_energy_with_fermi_level_at_valence_band_top_eV": null, "formation_energy_with_fermi_level_in_mid_gap_eV": null}, "ground_state": {"method": "r²SCAN+rVV10", "program": "our DFT code", "energy_above_hull_meV_per_atom": 56, "magnetic_order": "none"}, "notes_on_the_results": {"notes": ["The band edges are HSE06's, by our DFT code, 6.1 eV apart. Aligned by the mean electrostatic potential, HSE06's valence-band top lies 0.84 eV below r²SCAN+rVV10's, and its conduction-band bottom 0.44 eV above r²SCAN+rVV10's, whose gap is 4.84 eV with the supercell's settings. Unless it is said below, a deep level stays put while those edges move, so its depth changes by that edge's shift.", "The defect's levels aren't settled, since at a charge of +2 a run didn't finish or didn't settle.", "The study goes on without counting those runs of the defect, so none of the numbers below is settled. That leaves no calculated state at a charge of +2, though one there may be stable. It may lie far lower, so any formation energy below may be far too high, and any charge beyond those that were calculated is a guess. As the Fermi level rises through the gap, the defect's charge goes from +1 to 0, then −1, then −2. (+1/0) lies 0.48 eV above the valence-band top and 5.63 eV below the conduction-band bottom. (0/−1) lies 3.60 eV above the valence-band top and 2.52 eV below the conduction-band bottom. (−1/−2) lies 5.98 eV above the valence-band top and 0.13 eV below the conduction-band bottom.", "At a charge of 0, with four unpaired electrons and 78% of the atoms' spin on one Co, it has 5 O at 1.69 to 2.02 Å, where Al had 5 O at 1.67 to 1.93 Å. At a charge of −1, with three unpaired electrons and 90% of the atoms' spin on one Co, it has 5 O at 1.83 to 2.14 Å, where Al had 5 O at 1.67 to 1.93 Å, and one O atom has moved 0.8 Å off its site. At a charge of +1, with five unpaired electrons and 65% of the atoms' spin on one Co, it has 5 O at 1.69 to 2.00 Å, where Al had 5 O at 1.67 to 1.93 Å. At a charge of −2, with two unpaired electrons and 93% of the atoms' spin on one Co, it has 4 O at 1.85 to 2.18 Å, where Al had 5 O at 1.67 to 1.93 Å (of which 1 O is now 2.40 Å away), and lies 0.6 Å off the site, and one O atom has moved 1.3 Å off its site.", "Formation energy, not settled: 0.56 eV with the Fermi level in mid-gap (0.08 eV at the valence-band top and −2.09 eV at the conduction-band bottom), under the conditions of growth that favour the defect most, with chemical potentials, counted from the elements at 0 K, of −1.82 eV for Co and −6.83 eV for Al, in equilibrium with O₂ gas at 1000 K and 1 bar, solid SiO₂ from the Materials Project and solid Co₃O₄ from the Materials Project. Where the energy is below zero, the defect would form until it had moved the Fermi level. These energies put the crystal 56 meV per atom above its competing phases of other formulas, so it is taken as level with them, which narrows the chemical potentials' range or fixes them.", "At a charge of −1 the defect can capture a hole from the valence-band top, which frees 3.60 eV. Its luminescence isn't settled, since its levels aren't, so these numbers are only for information. The atoms then move, by 4.6 amu^½ Å in mass-weighted distance, and give 1.22 eV to phonons, so the emission peaks at 2.38 eV. Of that relaxation, 0.43 eV is the correction for the cell's size, mostly for the ions' polarisation beyond it. The motion and its forces are only those within the cell. By the forces that set off that motion, the phonons' mean energy is 82 meV, and so the Huang–Rhys factor is 15. That makes the band 0.75 eV wide at half its height in the cold, and 0.78 eV at 300 K. The two states' parabolas cross 1.2 eV up, which is the classical barrier to capture without light. Any error in HSE06's gap passes into these energies.", "Where Co has a partly filled d or f shell, its levels are less sure, since r²SCAN misplaces such a shell. That near the conduction-band bottom, and at so high a charge, (−1/−2) may not lie in the gap at all, given the error of the correction for the cell's size. (+1/0) lies inside r²SCAN+rVV10's own valence band, and is in the gap only if it really stays put while that edge moves to HSE06's."]}, "run_times": {"this_property": ["Our DFT code, r²SCAN single point (17 atoms, 60 k-points): 8 s on 4 vCPUs (AMD EPYC).", "Our DFT code, r²SCAN single point (17 atoms, 196 k-points): 7 s on 16 vCPUs (AMD EPYC).", "Our DFT code, r²SCAN single point with band energies, 2 runs (17 atoms): 7 s (60 k-points, bands at 132 k-points) and 7 s (108 k-points, bands at 4 k-points) on 16 vCPUs (AMD EPYC).", "Our DFT code, r²SCAN single point with band energies (17 atoms, 60 k-points, bands at 7 k-points): 7 s on 4 vCPUs (AMD EPYC).", "Our DFT code, HSE06 single point with band energies (17 atoms, 30 k-points, bands at 1 k-point): 54 s on 16 vCPUs (AMD EPYC).", "Our DFT code, r²SCAN DFPT Γ-point phonons, permittivity and Born charges with their ground state (17 atoms, 60 k-points, further k-points of its own for the field's response): 27 s on 16 vCPUs (AMD EPYC).", "pydefect, finite-size charge corrections, 43 runs: 2 to 5 s each on 4 vCPUs (AMD EPYC), summing to 1.7 min.", "Its runs, timed or not, include those on the perfect crystal, and any on an element, but not those behind its hull of competing phases."]}}